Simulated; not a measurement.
{"formula": "In", "space_group": "I4/mmm", "property": "the elastic constants, and the bulk, shear and Young's moduli", "method": {"name": "small strains, starting from the crystal as relaxed in MS2", "program": "VASP 6.6.1", "run_in": "MS2", "as_run": ["VASP strained the relaxed crystal, in MS2."], "in_general": "The cell is strained slightly along each independent direction, its atoms are relaxed, and the elastic constants are read from the stresses, in the ground state's own method and magnetic order. The moduli are Hill's means for a dense polycrystal at 0 K. They say how a perfect crystal gives at first, and nothing of when it yields or breaks. Our DFT code, VASP or ABINIT gives the forces and stresses, and our own scripts fit the constants to them. Outside our DFT code they also relax the atoms, and they correct VASP's stress for its cutoff."}, "notes": ["VASP strained the relaxed crystal, in MS2."], "values": {"bulk_modulus_in_GPa": 46, "shear_modulus_in_GPa": 9, "Young's_modulus_in_GPa": 25}, "structure": {"cell": {"a": 3.19, "c": 5.017}, "sites": [["In", "2a", 0, 0, 0]], "relaxed_in": "MS2", "starting_structure": "a measured one from the Crystallography Open Database"}, "notes_on_the_results": {"notes": ["Elastic constants in GPa (atoms relaxed under strains of about 2%, x along a and y in the plane of a and b): C₁₁ = 69.4, C₁₂ = 28.9, C₁₃ = 40.5, C₃₃ = 53.2, C₄₄ = 7.0, C₆₆ = 6.8.", "A polycrystal, by Hill's mean: bulk modulus 45.7 GPa, shear modulus 8.8 GPa, Young's modulus 24.9 GPa, Poisson's ratio 0.41."]}, "run_times": {"this_calculation": ["The learned potential PET-OMat, finite-difference Hessian to precondition DFT's relaxation, 4 runs (1 atom): 1 to 2 s each on 4 vCPUs (Intel Xeon), summing to 6 s.", "VASP, MS2 relaxation in a fixed cell for the elastic constants, 4 runs (1 atom, 26×26×26 k-mesh, 1 step): 2.6 to 4.7 min each on 16 vCPUs, summing to 13 min.", "Together these used 3.6 vCPU-hours."]}}